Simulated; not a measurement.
{"material": "amorphous Y₂O₃", "defect": "Yb in place of Y", "method": "These results are calculated by density functional theory, in the hybrid HSE06 unless a key names another functional. The film is modelled by 6 periodic cells, with no surface, which were chosen from 12 for a low energy and a wide gap. First the learned potential PET-MAD-S 1.6 quenched them from the melt at about 600 K/ps, with springs to keep hot anions from pairing. r²SCAN then aged each by keeping whichever of over 100 local disturbances lowered it, and r²SCAN+rVV10 relaxed it to zero stress. Plain r²SCAN then relaxed its atoms once more. Each site is a random Y atom of a cell. The film only relaxes about the defect, and isn't melted or annealed with it, so an impurity that was there during growth may be bonded otherwise. Our plane-wave PAW DFT code relaxed each charge at fixed volume and spin, first in r²SCAN (500 eV) from distorted starts and from the neighbouring charges' structures, and then in HSE06 (450 eV) from the best of those, at the k-point (¼, ¼, ¼), with Γ too for the band edges. Spin–orbit coupling and zero-point motion are left out. Charged cells have Kumagai and Oba's correction, and vertical levels that of Gake et al., both in our own code, with the film's dielectric constants from perturbation theory in r²SCAN, at Γ in one to three of its cells.", "known_error": "In our tests, mostly on vacancies, H and main-group guests in oxides and nitrides, a site's thermodynamic level in HSE06 moved by 0.05 eV in VASP at the same structures (root mean square), by 0.2 in a cell four times as large, and by 0.2 with 60% more starts, which moved a mean of six sites by 0.1. Most hardly moved, and a few by 1 eV or more. Those starts moved HSE06's vertical levels by 0.4 eV, and formation energies in both HSE06 and r²SCAN by 0.2, apart from two sites in Si₃N₄. Where we compared them, HSE06's gaps of such cells lay from about 1.5 eV under measured ones (SiO₂ and AlN) to about 1 over (Nb₂O₅), so whether a level near an edge is in a real film's gap isn't settled.", "check_against_measurements": "In HSE06, eleven vertical levels in amorphous oxides were 0.9 eV from measured absorption, photoemission and detrapping energies (root mean square), which misses our bar of 0.6, though an absorption also has the attraction that these leave out. The error in a change was 1.2 eV, against 2.1 for predicting none. HSE06's thermodynamic levels in two silicate glasses failed against redox potentials in melts: under 80% of pairs were in order, and changes were worse than predicting none. A melt compensates each charge and these cells don't, and the errors follow the defect's charge, by about 1 eV for each unit.", "warnings": ["Where a relaxed state has an unpaired hole on the film's anions, its spin was only tried parallel to the 4f shell's."], "definitions": "A level is the Fermi level at which two relaxed charges are equal in energy, whatever barrier lies between them. A vertical level keeps the atoms of its first charge, and has no attraction between electron and hole. Each method's edges are its own highest filled and lowest empty levels of the same cell with nothing added. They can be tail states, and they and the film's own traps can lie on the miscoordinated atoms that a fast quench leaves. U is the level at which a charge gains an electron less that at which it loses one. It is given only at sites where every carrier is on or beside the defect, and the spin on the Yb changes in both steps with no bond between anions made or broken, so its mean needn't be the difference of the mean levels. A carrier counts as spread if under about half of it lies in a sphere of 15 atoms' volume. So small a cell can't hold a shallow, hydrogen-like state. A state with no unpaired electron is spin-restricted. Each method has its own state of each charge, which is the lowest that it found, except that one with a spread carrier has to be 0.7 eV lower to count, and one with a carrier trapped elsewhere 0.5 eV. Charges that weren't tried can be lower, as the film itself can trap further carriers. A bond is any contact within 0.45 Å of the covalent radii's sum that no third atom bridges at over 80°. Formation energies have the Fermi level at the method's own valence edge, and exchange atoms with fcc Yb and hcp Y. They leave out what the glass itself gained, where undoing the defect shows a gain. If the Yb held all the change, its formal valence would be the charge plus 3. An atom's spin or share is that in its Voronoi cell.", "charges_tried": ["+1", "0", "−1"], "site": "6 of 6", "place_angstrom": [10.55, 5.49, 4.78], "bonds_of_the_Y_that_was_there_in_r2scan": "O at 2.18, O at 2.20, O at 2.23, O at 2.26, O at 2.39, O at 2.56 Å", "the_host_cells_atoms_by_number_of_bonds_in_r2scan": {"O": {"3": 6, "4": 49, "5": 8}, "Y": {"5": 8, "6": 24, "7": 10}}, "structure_before_relaxing_made_from_the_r2scan_host": {"lattice_angstrom": [[11.605, -0.215, 0.183], [-0.215, 11.305, 0.391], [0.176, 0.379, 11.772]], "positions_angstrom": {"O1": [-0.41, 0.93, 12.12], "O2": [6.47, 3.55, 2.12], "O3": [4.42, 1.13, 8.62], "O4": [11.68, 0.71, 3.46], "O5": [8.88, 2.9, -0.3], "O6": [1.23, 11.81, 10.19], "O7": [3.0, 3.74, 3.3], "O8": [2.15, 9.4, 5.01], "O9": [9.16, 2.16, 5.66], "O10": [8.47, 10.74, 4.76], "O11": [7.64, 7.24, 1.96], "O12": [4.98, 7.55, 0.39], "O13": [8.04, 4.28, 8.83], "O14": [4.86, 3.92, 7.53], "O15": [8.66, 6.51, 5.47], "O16": [3.49, 5.86, 12.77], "O17": [0.85, 2.41, 6.83], "O18": [4.83, 4.09, 11.11], "O19": [11.3, 9.47, 8.98], "O20": [5.01, 6.1, 3.46], "O21": [5.11, 1.3, 1.24], "O22": [7.23, 9.46, 10.69], "O23": [4.6, -0.33, 10.94], "O24": [2.34, 4.78, 6.67], "O25": [6.36, 1.34, 4.34], "O26": [8.98, 1.95, 2.37], "O27": [11.36, -3.45, 5.2], "O28": [9.47, 0.13, 8.79], "O29": [1.27, 5.85, 9.19], "O30": [10.18, 9.02, 3.08], "O31": [7.47, 10.83, 1.96], "O32": [4.38, 6.94, 6.11], "O33": [2.37, 1.24, 0.44], "O34": [9.74, 6.92, 9.36], "O35": [5.02, 9.41, 8.68], "O36": [10.98, -0.19, 6.25], "O37": [11.0, 2.53, 9.35], "O38": [3.23, 0.76, 3.18], "O39": [2.44, 7.26, 3.02], "O40": [6.64, 6.77, 8.23], "O41": [6.85, 1.7, 10.5], "O42": [1.17, 6.44, 0.11], "O43": [11.4, 6.46, 3.01], "O44": [8.24, 9.14, 7.31], "O45": [4.02, 2.17, 5.59], "O46": [4.13, 6.34, 9.62], "O47": [10.5, 8.8, 11.59], "O48": [11.62, 3.65, 3.72], "O49": [10.12, 5.8, 12.34], "O50": [1.66, 9.56, 1.69], "O51": [8.98, 4.79, 3.36], "O52": [2.45, 3.23, 9.67], "O53": [2.2, -0.04, 7.03], "O54": [4.93, 9.97, 5.59], "O55": [4.92, 9.47, 2.63], "O56": [7.24, 1.13, 7.72], "O57": [1.97, 8.42, 8.15], "O58": [10.48, 4.89, 6.88], "O59": [6.31, 4.12, 5.04], "O60": [6.84, 8.33, 4.67], "O61": [0.95, 3.95, 12.55], "O62": [1.82, 8.77, -0.97], "O63": [6.85, 6.02, 11.0], "Y64": [6.01, 2.39, 6.48], "Y65": [12.11, 10.28, 11.99], "Y66": [0.63, 9.45, 6.77], "Y67": [9.24, 9.2, 9.6], "Y68": [9.89, -0.1, 2.38], "Y69": [11.25, 1.9, 5.21], "Y70": [2.97, 6.59, 7.81], "Y71": [7.95, 2.93, 3.99], "Y72": [4.27, 2.02, 10.8], "Y73": [4.12, 8.07, 4.18], "Y74": [10.21, 3.65, 1.7], "Y75": [6.04, 11.23, 9.72], "Y76": [6.54, 8.94, 1.12], "Y77": [1.57, 5.32, 2.31], "Y78": [12.02, 4.1, 8.07], "Y79": [7.13, 6.16, 3.88], "Y80": [2.92, 10.37, 9.27], "Y81": [4.12, 4.8, 5.22], "Y82": [8.73, 6.05, 7.61], "Y83": [3.48, 10.9, 1.71], "Y84": [4.79, 2.4, 3.14], "Y85": [0.05, 0.7, 8.11], "Y86": [0.46, 7.74, 9.99], "Y87": [3.21, 11.25, 5.59], "Y88": [0.73, 8.62, 3.51], "Y89": [3.0, 2.51, 7.56], "Y90": [2.8, 7.74, 0.74], "Y91": [7.24, 1.73, 0.84], "Y92": [6.44, 10.56, 4.01], "Y93": [8.85, 5.36, 10.76], "Y94": [1.61, 2.08, 2.36], "Y95": [0.57, 1.98, -0.86], "Y96": [9.12, 8.68, 5.16], "Y97": [5.59, 5.66, 12.82], "Y98": [9.82, 7.26, 1.63], "Y99": [5.84, 4.81, 9.26], "Y100": [2.65, 5.15, 10.88], "Y101": [6.04, 8.44, 6.84], "Y102": [8.75, 2.23, 9.43], "Y103": [8.59, 11.41, 6.92], "Y104": [5.78, 7.83, 10.08], "Yb105": [10.55, 5.49, 4.78]}}, "gap_in_hse06_ev": 5.1, "gap_in_r2scan_ev": 4.08, "levels": [{"charges": "+1/0", "above_valence_edge_in_hse06_ev": 1.0, "below_conduction_edge_in_hse06_ev": 4.1, "above_valence_edge_in_r2scan_ev": 0.27, "notes_on_hse06": ["Here a carrier lies mainly on the film's atoms beyond the defect's first neighbours at charge +1, in a trap that the film has anyway or that the defect made."]}, {"charges": "0/−1", "above_valence_edge_in_hse06_ev": 4.24, "below_conduction_edge_in_hse06_ev": 0.86, "above_valence_edge_in_r2scan_ev": 2.9}], "vertical_levels": [{"from_charge": "0", "to_charge": "−1", "above_valence_edge_in_hse06_ev": 5.33, "below_conduction_edge_in_hse06_ev": -0.23, "notes_on_hse06": ["Here it lies within the conduction band."]}, {"from_charge": "−1", "to_charge": "0", "above_valence_edge_in_hse06_ev": 3.05, "below_conduction_edge_in_hse06_ev": 2.06}], "states_in_hse06": [{"charge": "+1", "unpaired_electrons": 2, "carriers": "some trapped elsewhere in the film", "lowest_of_the_charges_tried_at_fermi_levels": "below 1.00 eV", "formation_energy_in_r2scan_ev": 0.76, "correction_included_in_hse06_ev": 0.14, "bonds_of_the_added_Yb": "O at 2.16, O at 2.17, O at 2.20, O at 2.21, O at 2.33, O at 2.60 Å", "atoms_with_most_spin": [{"atom": "Yb105", "spin": 0.98}, {"atom": "O42", "spin": 0.67, "from_the_added_atom_angstrom": 4.9, "bonds": "Y at 2.25, Y at 2.35, Y at 2.37, Y at 2.74 Å"}, {"atom": "O16", "spin": 0.3, "from_the_added_atom_angstrom": 5.6, "bonds": "Y at 2.19, Y at 2.20, Y at 2.22, Y at 2.31 Å"}], "other_minima": [{"uncorrected_energy_over_this_in_hse06_ev": 1.17, "unpaired_electrons": 2, "carriers": "on or beside the defect"}], "unpaired_electrons_tried_in_either_method": [2], "starts": {"HSE06": 3, "r²SCAN": 8}, "largest_force_ev_per_angstrom": 0.029, "relaxed_positions_of_atoms_that_moved_over_0.15_angstrom": {"O16": [3.38, 5.93, 12.7], "O42": [1.31, 6.3, 0.3], "Y86": [0.4, 7.8, 9.82]}}, {"charge": "0", "unpaired_electrons": 1, "carriers": "on or beside the defect", "lowest_of_the_charges_tried_at_fermi_levels": "above 1.00 eV and below 4.24 eV", "formation_energy_in_r2scan_ev": 1.03, "bonds_of_the_added_Yb": "O at 2.15, O at 2.17, O at 2.19, O at 2.23, O at 2.33, O at 2.62 Å", "atoms_with_most_spin": [{"atom": "Yb105", "spin": 0.98}], "unpaired_electrons_tried_in_either_method": [1], "starts": {"HSE06": 1, "r²SCAN": 9}, "largest_force_ev_per_angstrom": 0.043}, {"charge": "−1", "unpaired_electrons": 0, "carriers": "on or beside the defect", "lowest_of_the_charges_tried_at_fermi_levels": "above 4.24 eV", "formation_energy_in_r2scan_ev": 3.93, "correction_included_in_hse06_ev": 0.06, "bonds_of_the_added_Yb": "O at 2.26, O at 2.28, O at 2.33, O at 2.35, O at 2.53, O at 2.69 Å", "unpaired_electrons_tried_in_either_method": [0], "starts": {"HSE06": 1, "r²SCAN": 9}, "largest_force_ev_per_angstrom": 0.018, "relaxed_positions_of_atoms_that_moved_over_0.15_angstrom": {"O48": [11.68, 3.54, 3.61]}}]}